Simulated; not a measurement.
{"formula": "Rb2MnBr4", "space_group": "I4/mmm", "property": "phonon spectrum", "method": {"name": "harmonic phonons by finite displacements in r²SCAN+U+rVV10", "program": "The DFT code for the forces and phonopy 4.13 for the interpolation, with our own scripts for the force constants and sums", "known_error": "In our tests of r²SCAN on magnetic insulators, mostly with a U, the highest optical frequency at Γ, without any longitudinal shift, was typically 1% from the measured one and at worst 35% (17 crystals), and the entropy, which lacks the spins' part, up to 22% too low (4)."}, "notes": ["The force constants are from frozen waves at 5 distinct wavevectors, on a superlattice that is at least 10 Å across.", "Its magnetic state has less symmetry than its space group, as has any distortion that comes with it, which can split modes, and where it makes two kinds of one named point, the softer is listed.", "The LO–TO splitting is from Born charges and ε∞ found by perturbation theory with PBEsol+U, on the crystal as relaxed in PBEsol+U, with a U of 3.9 eV on Mn, so the longitudinal modes and the highest frequency are less sure than the rest.", "The optical frequencies at Γ are without the shift of the longitudinal modes.", "The sums over the modes are given whether or not the crystal survives to each temperature, and leave out anharmonicity, thermal expansion and the spins' part.", "An instability between the calculated wavevectors could be missed, as could a weak one to a uniform strain.", "The Debye temperature is that of a Debye spectrum with the same mean frequency, and can lie far from the usual one, which rests on the sound waves.", "The dispersion's lines are in the reciprocal axes of the conventional cell, and run from Γ up to the wave that doubles the primitive cell. A point with * is interpolated, which is least sure for the lowest branches, and can make a real mode imaginary. At ζ = 0 the longitudinal modes have their shift for that direction. The moments make some equivalent directions unlike. Each line is only one of those, and its indices don't say which.", "Wavevectors q are in the reciprocal axes of the conventional cell.", "The remaining notes are on the crystal's structure and ground state.", "In our tests on five chlorides and bromides, the gap in r²SCAN with a U was up to 1.5 eV too narrow.", "r²SCAN+U+rVV10 can choose the wrong magnetic order, or give one to a crystal that really has none."], "values": {"has_imaginary_modes": false, "highest_frequency_cm-1": 214, "optical_frequencies_at_gamma_cm-1": [47, 47, 47, 47, 61, 61, 72, 72, 72, 89, 89, 90, 90, 96, 128, 158, 185, 185], "highest_longitudinal_frequency_at_gamma_cm-1": 214, "frequencies_at_zone_boundary_cm-1": {"q = (0, 0, 1)": [14, 14, 45, 45, 49, 49, 53, 59, 59, 64, 71, 72, 72, 73, 90, 90, 112, 144, 185, 185, 186], "q = (1/2, 1/2, 0)": [16, 21, 38, 52, 52, 56, 58, 59, 63, 63, 68, 92, 92, 96, 104, 109, 119, 161, 184, 184, 186], "q = (1/2, 0, 1/2)": [29, 38, 40, 42, 48, 59, 59, 61, 63, 74, 77, 84, 85, 87, 96, 100, 109, 164, 170, 182, 183]}, "dispersion_cm-1": {"(ζ, 0, 0)": {"ζ = 0": [0, 0, 0, 47, 47, 47, 55, 61, 61, 71, 72, 72, 89, 89, 90, 96, 112, 128, 158, 185, 214], "ζ = 1/4*": [21, 24, 42, 45, 46, 48, 53, 61, 63, 77, 78, 79, 90, 91, 93, 97, 112, 133, 160, 184, 207], "ζ = 1/2*": [28, 38, 40, 43, 48, 59, 59, 59, 64, 73, 77, 84, 88, 89, 91, 101, 109, 165, 170, 182, 183], "ζ = 3/4*": [27, 36, 42, 47, 47, 49, 56, 59, 63, 68, 73, 77, 80, 83, 90, 108, 119, 127, 174, 184, 198], "ζ = 1": [14, 14, 45, 45, 49, 49, 53, 59, 59, 64, 71, 72, 72, 73, 90, 90, 112, 144, 185, 185, 186]}, "(ζ, ζ, 0)": {"ζ = 0": [0, 0, 0, 47, 47, 47, 55, 61, 61, 71, 72, 72, 89, 89, 90, 96, 112, 128, 158, 185, 214], "ζ = 1/8*": [14, 22, 30, 49, 49, 49, 53, 59, 60, 73, 76, 78, 89, 89, 96, 97, 112, 127, 159, 181, 213], "ζ = 1/4*": [23, 37, 40, 47, 51, 53, 54, 56, 65, 67, 76, 85, 90, 97, 97, 111, 114, 137, 160, 174, 209], "ζ = 3/8*": [20, 27, 41, 52, 54, 55, 57, 57, 60, 64, 71, 90, 91, 97, 103, 109, 122, 161, 162, 178, 200], "ζ = 1/2": [16, 21, 38, 52, 52, 56, 58, 59, 63, 63, 68, 92, 92, 96, 104, 109, 119, 161, 184, 184, 186]}, "(0, 0, ζ)": {"ζ = 0": [0, 0, 0, 47, 47, 47, 47, 61, 61, 71, 72, 72, 89, 90, 90, 96, 101, 128, 185, 185, 191], "ζ = 1/4*": [5, 5, 16, 47, 47, 47, 47, 61, 61, 71, 72, 72, 82, 90, 90, 96, 103, 131, 185, 185, 190], "ζ = 1/2*": [10, 10, 32, 46, 46, 48, 48, 61, 61, 71, 72, 72, 73, 89, 90, 90, 108, 137, 185, 185, 189], "ζ = 3/4*": [13, 13, 46, 46, 46, 48, 48, 60, 60, 67, 71, 72, 72, 79, 90, 90, 111, 142, 185, 185, 187], "ζ = 1": [14, 14, 45, 45, 49, 49, 53, 59, 59, 64, 71, 72, 72, 73, 90, 90, 112, 144, 185, 185, 186]}}, "density_of_states": {"bin_width_cm-1": 20, "percent_of_modes": [1, 10, 27, 17, 15, 11, 3, 2, 7, 5, 2]}, "mean_frequency_cm-1": 87, "mean_frequency_by_element_cm-1": {"Rb": 61, "Mn": 146, "Br": 86}, "debye_temperature_of_the_mean_frequency_K": 168, "widest_gap_cm-1": 0, "zero_point_energy_meV_per_atom": 16.3, "vibrational_free_energy_meV_per_atom": {"50 K": 14, "100 K": 4, "200 K": -31, "298 K": -77, "600 K": -265, "1000 K": -575}, "vibrational_entropy_J_per_K_mol_atoms": {"50 K": 11.9, "100 K": 24.9, "200 K": 40.8, "298 K": 50.5, "600 K": 67.7, "1000 K": 80.4}, "isochoric_heat_capacity_J_per_K_mol_atoms": {"50 K": 15.6, "100 K": 21.4, "200 K": 23.9, "298 K": 24.5, "600 K": 24.8, "1000 K": 24.9}, "isochoric_specific_heat_at_298_K_J_per_g_K": 0.314, "mean_on_site_force_constant_N_per_m": {"Rb": 21, "Mn": 76, "Br": 45}, "rms_displacement_along_one_axis_at_298_K_Å": {"Rb": 0.188, "Mn": 0.128, "Br": 0.179}, "rms_displacement_along_one_axis_at_0_K_Å": {"Rb": 0.061, "Mn": 0.051, "Br": 0.058}, "rms_displacement_by_axis_at_298_K_Å": {"Rb": {"c": 0.147, "perpendicular to c": 0.205}, "Mn": {"c": 0.141, "perpendicular to c": 0.12}, "Br": {"c": 0.174, "perpendicular to c": 0.182}}}, "structure": {"cell": {"a": 5.307, "c": 16.857}, "sites": [["Rb", "4e", 0, 0, 0.3596], ["Mn", "2a", 0, 0, 0], ["Br", "4c", 0, 0.5, 0], ["Br", "4e", 0, 0, 0.1596]], "relaxed_in": "r²SCAN+U+rVV10 (U = 1.7 eV on Mn)", "starting_structure": "a calculated one from the Materials Project"}, "ground_state": {"method": "r²SCAN+U+rVV10", "program": "dft", "energy_above_hull_meV_per_atom": 10, "magnetic_order": "antiferromagnetic"}, "notes_on_the_results": {"notes": ["The zone's boundary is listed only where a wave doubles the cell. The softest mode there has 59% of its kinetic energy on Br, 31% on Rb and 10% on Mn, and moves the atoms mostly perpendicular to c.", "The spectrum has no gap wider than 6 cm⁻¹.", "The forces are those of its calculated antiferromagnetic order at 0 K."]}, "run_times": {"this_property": ["r²SCAN+U+rVV10 single point (14 atoms, 36 k-points, spin-polarised): 19 s on 4 vCPUs (AMD EPYC).", "r²SCAN+U+rVV10 single point, 36 runs (spin-polarised): from 10 s (14 atoms, 36 k-points) to 25 s (28 atoms, 18 k-points) on 16 vCPUs (AMD EPYC), summing to 11 min.", "PBEsol+U single point, 2 runs (14 atoms, spin-polarised): 9 s (3×3×3 k-mesh) and 20 s (90 k-points) on 4 vCPUs (AMD EPYC).", "PBEsol+U relaxation (14 atoms, 3×3×3 k-mesh, spin-polarised, 5 steps): 7 s on 16 vCPUs (AMD EPYC).", "PBEsol+U single point with band energies, 2 runs (14 atoms, 90 k-points, spin-polarised): 7 s (bands at 16 k-points) and 16 s (bands at 47 k-points) on 16 vCPUs (AMD EPYC).", "PBEsol+U DFPT permittivity and Born charges with their ground state (14 atoms, 3×3×3 k-mesh, further k-points of its own for the field's response, spin-polarised): 29 s on 16 vCPUs (AMD EPYC).", "phonopy, phonon spectrum and thermal properties from given force constants (7 atoms): 4 s on 4 vCPUs (Intel Xeon).", "phonopy, phonon density of states from given force constants (7 atoms): 1 s on 4 vCPUs (Intel Xeon).", "phonopy, phonon dispersion from given force constants (7 atoms): 2 s on 4 vCPUs (Intel Xeon).", "Together these used 3.2 vCPU-hours."]}}